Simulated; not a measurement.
{"formula": "BaGaN", "space_group": "Cm", "property": "plasma frequency and Fermi velocity", "method": {"name": "r²SCAN", "program": "The DFT code and BoltzTraP2 26.3.1", "known_error": "In our tests on 28 metals, its plasma frequencies missed the measured ones by 13% in the median and were mostly too high, most of all in the magnets Fe and FeSn, at 1.7 and 2.6 times the measured."}, "notes": ["BoltzTraP2 interpolated the bands from 11571 irreducible k-points. The sums over the Fermi surface are at 300 K, without spin–orbit coupling. The plasma frequency is Drude's, unscreened. All electrons are taken to have one mean free path λ, which isn't calculated. Correlations that make electrons heavier are left out.", "These are the figures of the magnetic order that is given, and can change much with that order."], "caution": "The crystal's structure or ground state is in some doubt; see the notes after the results.", "structure": {"cell": {"a": 7.561, "b": 4.308, "c": 8.878, "beta": 95.16}, "sites": [["Ba", "2a", 0, 0, 0], ["Ba", "2a", 0.0625, 0, 0.583], ["Ga", "2a", 0.363, 0, 0.2964], ["Ga", "2a", 0.6963, 0, 0.2969], ["N", "2a", 0.2986, 0, 0.8493], ["N", "2a", 0.4195, 0, 0.7629]], "relaxed_in": "r²SCAN", "starting_structure": "a calculated one from the Alexandria database"}, "values": {"plasma_frequency_eV": 2.06, "rms_fermi_velocity_1e5_m_per_s": 3.36, "resistivity_times_mean_free_path_1e-16_ohm_m2": 46.6, "lowest_plasma_frequency_eV": 0.85, "highest_plasma_frequency_eV": 2.51, "resistivity_times_mean_free_path_along_best_axis_1e-16_ohm_m2": 31.3, "resistivity_times_mean_free_path_along_worst_axis_1e-16_ohm_m2": 132}, "ground_state": {"method": "r²SCAN", "program": "dft", "energy_above_hull_meV_per_atom": 120, "magnetic_order": "antiferromagnetic"}, "notes_on_the_results": {"notes": ["The plasma frequency is 2.51 eV along b, 2.39 at 2° from a and 0.85 at 2° from the normal to the ab plane, with a root mean square of 2.06. On their own k-mesh, these sums have 0.35 states per eV and atom at the Fermi level.", "The resistivity times λ is 31.3 × 10⁻¹⁶ Ω m² along b, 40.3 at 6° from a and 132 at 6° from the normal to the ab plane, with a harmonic mean of 46.6.", "The remaining notes are on the crystal's structure and ground state.", "Another structure of this formula, one from Alexandria in space group C2/m, lies 66 meV per atom below the crystal.", "Only some starts reach its moments, and DFT often gives such a metal moments that the real one lacks, so this one's may not be real."]}, "run_times": {"this_property": ["r²SCAN single point with band energies, 19 runs (12 atoms, 384 k-points, spin-polarised): from 78 s (bands at 320 k-points) to 8.9 min (bands at 1,653 k-points) on 16 vCPUs, summing to 74 min.", "BoltzTraP2, band interpolation and Boltzmann transport, 4 runs (12 atoms): from 3 s (8 bands, 84 irreducible k-points) to 13 s (10 bands, 1,456 irreducible k-points) on 4 vCPUs (AMD EPYC), summing to 26 s.", "BoltzTraP2, band interpolation and Boltzmann transport, 2 runs (12 atoms, 10 bands): 41 s (3,968 irreducible k-points) and 6.9 min (11,571 irreducible k-points) on 32 vCPUs.", "Together these used 24 vCPU-hours."]}}